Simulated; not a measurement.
{"series": "A free film of cubic P-43m (the rhombohedral R3m phase before any strain) ZrO2 with (111) faces, 5 layers of cations thick, bare", "what_changes": "the strain", "about": "These values are gathered from the members' own records, and the series may have further members that aren't given here. A pair of members is compared in the methods that have both. The methods disagree on it if two put it in opposite orders, each by more than any stated margin, and it's otherwise too close to tell if one is within that margin. Signs are counted likewise. A percentage is null where the mean size is within the margin. Agreement between methods doesn't show that they're right.", "quantities": [{"quantity": "the mean surface energy of its two faces, in J/m²", "methods_and_checks": ["Single points, in VASP unless another code is named, on r²SCAN+rVV10 structures that the learned potential PET-MAD searched, at 0 K with static nuclei. One-shot HSE06 is HSE06's energy and levels on r²SCAN+rVV10's orbitals, without self-consistency. r²SCAN+rVV10's bare surface energies, as means over Wulff shapes, against 17 measured on oxides, nearly all by calorimetry on powders: 28% off on average (our mark is 25%), and 7 are too large in size; the changes between them are 79% off (mark 50%), and 37 of 49 go the right way. This missed our marks. The measurements disagree too: monoclinic ZrO2 has 3.45 J/m² by its heat of solution (Radha et al., 2009), and 1.93 by that of adsorbing water (Drazin and Castro, 2015). r²SCAN+rVV10's shifts of the outer atoms, against 18 from diffraction on TiO2, Al2O3, MgO and ZnO: 64% off on average (our mark is 40%), and 12 are too large in size; 16 of 18 have the right sign. This missed our marks. A search with twice the effort, from another seed, found a lower form, by over 0.02 J/m², in 0 of 40 bare films that keep their phase. The largest gain was 0.00 J/m², or 0% of their mean surface energy. The records give the forms so found, but a film with no such start may have missed as much."], "members": [{"member": "at -6% biaxial strain", "note": "It keeps its phase only while its symmetry is held. Its faces have over 11 μC/cm² of uncancelled charge."}, {"member": "at -4.5% biaxial strain", "note": "It keeps its phase only while its symmetry is held.", "r²SCAN+rVV10": 1.005, "r²SCAN": 0.774, "PBEsol": 0.753, "LDA": 0.976, "one-shot HSE06": 0.685}, {"member": "at -3% biaxial strain", "note": "It keeps its phase only while its symmetry is held.", "r²SCAN+rVV10": 1.143, "r²SCAN": 0.908, "PBEsol": 0.892, "LDA": 1.131, "one-shot HSE06": 0.826}, {"member": "at -1.5% biaxial strain", "note": "It keeps its phase only while its symmetry is held.", "r²SCAN+rVV10": 1.272, "r²SCAN": 1.041, "PBEsol": 1.014, "LDA": 1.246, "one-shot HSE06": 0.96}, {"member": "at its crystal's own lattice", "note": "It keeps its phase only while its symmetry is held. Its cut leaves two unlike faces.", "r²SCAN+rVV10": 1.393, "r²SCAN": 1.164, "PBEsol": 1.133, "LDA": 1.367, "one-shot HSE06": 1.087}, {"member": "at +1.5% biaxial strain", "note": "It keeps its phase only while its symmetry is held. Its cut leaves two unlike faces.", "r²SCAN+rVV10": 1.503, "r²SCAN": 1.277, "PBEsol": 1.243, "LDA": 1.476, "one-shot HSE06": 1.209}, {"member": "at +3% biaxial strain", "note": "It keeps its phase only while its symmetry is held.", "r²SCAN+rVV10": 1.601, "r²SCAN": 1.379, "PBEsol": 1.34, "LDA": 1.57, "one-shot HSE06": 1.315}, {"member": "with its lattice free", "note": "It keeps its phase only while its symmetry is held. Its cut leaves two unlike faces.", "r²SCAN+rVV10": 1.255, "r²SCAN": 1.052, "PBEsol": 0.974, "LDA": 1.129, "one-shot HSE06": 0.931}], "agreement": {"margin": 0.02, "all methods": {"on_each_member's_sign": {"agree": 7, "disagree": 0}, "on_each_pair's_order": {"agree": 19, "disagree": 0, "too_close_to_tell": 2}}, "r²SCAN against r²SCAN+rVV10": {"on_each_member's_sign": {"agree": 7, "disagree": 0}, "on_each_pair's_order": {"agree": 20, "disagree": 0, "too_close_to_tell": 1}, "mean_difference": -0.225, "mean_absolute_difference_as_percent_of_the_mean_size": 17.2, "mean_absolute_difference_in_changes_between_members_as_percent_of_their_mean_size": 4.5}, "PBEsol against r²SCAN+rVV10": {"on_each_member's_sign": {"agree": 7, "disagree": 0}, "on_each_pair's_order": {"agree": 20, "disagree": 0, "too_close_to_tell": 1}, "mean_difference": -0.26, "mean_absolute_difference_as_percent_of_the_mean_size": 19.9, "mean_absolute_difference_in_changes_between_members_as_percent_of_their_mean_size": 4.2}, "LDA against r²SCAN+rVV10": {"on_each_member's_sign": {"agree": 7, "disagree": 0}, "on_each_pair's_order": {"agree": 19, "disagree": 0, "too_close_to_tell": 2}, "mean_difference": -0.0396, "mean_absolute_difference_as_percent_of_the_mean_size": 3.0, "mean_absolute_difference_in_changes_between_members_as_percent_of_their_mean_size": 13.4}, "one-shot HSE06 against r²SCAN+rVV10": {"on_each_member's_sign": {"agree": 7, "disagree": 0}, "on_each_pair's_order": {"agree": 20, "disagree": 0, "too_close_to_tell": 1}, "mean_difference": -0.308, "mean_absolute_difference_as_percent_of_the_mean_size": 23.5, "mean_absolute_difference_in_changes_between_members_as_percent_of_their_mean_size": 6.7}}}, {"quantity": "the film's energy over the compound's usual crystal, in meV per cation", "methods_and_checks": ["Single points, in VASP unless another code is named, on r²SCAN+rVV10 structures that the learned potential PET-MAD searched, at 0 K with static nuclei. One-shot HSE06 is HSE06's energy and levels on r²SCAN+rVV10's orbitals, without self-consistency. r²SCAN+rVV10's bare surface energies, as means over Wulff shapes, against 17 measured on oxides, nearly all by calorimetry on powders: 28% off on average (our mark is 25%), and 7 are too large in size; the changes between them are 79% off (mark 50%), and 37 of 49 go the right way. This missed our marks. The measurements disagree too: monoclinic ZrO2 has 3.45 J/m² by its heat of solution (Radha et al., 2009), and 1.93 by that of adsorbing water (Drazin and Castro, 2015). r²SCAN+rVV10's shifts of the outer atoms, against 18 from diffraction on TiO2, Al2O3, MgO and ZnO: 64% off on average (our mark is 40%), and 12 are too large in size; 16 of 18 have the right sign. This missed our marks. A search with twice the effort, from another seed, found a lower form, by over 0.02 J/m², in 0 of 40 bare films that keep their phase. The largest gain was 0.00 J/m², or 0% of their mean surface energy. The records give the forms so found, but a film with no such start may have missed as much."], "members": [{"member": "at -6% biaxial strain", "note": "It keeps its phase only while its symmetry is held. Its faces have over 11 μC/cm² of uncancelled charge.", "r²SCAN+rVV10": 498.5, "r²SCAN": 468.7, "PBEsol": 416.1, "LDA": 415.1, "one-shot HSE06": 437.6}, {"member": "at -4.5% biaxial strain", "note": "It keeps its phase only while its symmetry is held.", "r²SCAN+rVV10": 457.2, "r²SCAN": 426.1, "PBEsol": 383.0, "LDA": 385.4, "one-shot HSE06": 400.4}, {"member": "at -3% biaxial strain", "note": "It keeps its phase only while its symmetry is held.", "r²SCAN+rVV10": 441.8, "r²SCAN": 408.4, "PBEsol": 374.3, "LDA": 383.7, "one-shot HSE06": 388.3}, {"member": "at -1.5% biaxial strain", "note": "It keeps its phase only while its symmetry is held.", "r²SCAN+rVV10": 448.8, "r²SCAN": 412.6, "PBEsol": 384.4, "LDA": 401.4, "one-shot HSE06": 398.0}, {"member": "at its crystal's own lattice", "note": "It keeps its phase only while its symmetry is held. Its cut leaves two unlike faces.", "r²SCAN+rVV10": 480.7, "r²SCAN": 439.9, "PBEsol": 419.3, "LDA": 449.9, "one-shot HSE06": 432.5}, {"member": "at +1.5% biaxial strain", "note": "It keeps its phase only while its symmetry is held. Its cut leaves two unlike faces.", "r²SCAN+rVV10": 537.2, "r²SCAN": 491.4, "PBEsol": 477.4, "LDA": 523.5, "one-shot HSE06": 493.0}, {"member": "at +3% biaxial strain", "note": "It keeps its phase only while its symmetry is held.", "r²SCAN+rVV10": 615.8, "r²SCAN": 564.9, "PBEsol": 556.0, "LDA": 618.1, "one-shot HSE06": 574.0}, {"member": "with its lattice free", "note": "It keeps its phase only while its symmetry is held. Its cut leaves two unlike faces.", "r²SCAN+rVV10": 441.9, "r²SCAN": 408.6, "PBEsol": 374.4, "LDA": 382.9, "one-shot HSE06": 388.8}], "agreement": {"margin": 3.0, "all methods": {"on_each_member's_sign": {"agree": 8, "disagree": 0}, "on_each_pair's_order": {"agree": 23, "disagree": 2, "too_close_to_tell": 3}}, "r²SCAN against r²SCAN+rVV10": {"on_each_member's_sign": {"agree": 8, "disagree": 0}, "on_each_pair's_order": {"agree": 27, "disagree": 0, "too_close_to_tell": 1}, "mean_difference": -37.7, "mean_absolute_difference_as_percent_of_the_mean_size": 7.7, "mean_absolute_difference_in_changes_between_members_as_percent_of_their_mean_size": 13.2}, "PBEsol against r²SCAN+rVV10": {"on_each_member's_sign": {"agree": 8, "disagree": 0}, "on_each_pair's_order": {"agree": 25, "disagree": 1, "too_close_to_tell": 2}, "mean_difference": -67.1, "mean_absolute_difference_as_percent_of_the_mean_size": 13.7, "mean_absolute_difference_in_changes_between_members_as_percent_of_their_mean_size": 13.5}, "LDA against r²SCAN+rVV10": {"on_each_member's_sign": {"agree": 8, "disagree": 0}, "on_each_pair's_order": {"agree": 23, "disagree": 2, "too_close_to_tell": 3}, "mean_difference": -45.2, "mean_absolute_difference_as_percent_of_the_mean_size": 9.3, "mean_absolute_difference_in_changes_between_members_as_percent_of_their_mean_size": 52.8}, "one-shot HSE06 against r²SCAN+rVV10": {"on_each_member's_sign": {"agree": 8, "disagree": 0}, "on_each_pair's_order": {"agree": 26, "disagree": 0, "too_close_to_tell": 2}, "mean_difference": -51.2, "mean_absolute_difference_as_percent_of_the_mean_size": 10.4, "mean_absolute_difference_in_changes_between_members_as_percent_of_their_mean_size": 11.5}}}, {"quantity": "the film's gap, in eV", "methods_and_checks": ["Single points, in VASP unless another code is named, on r²SCAN+rVV10 structures that the learned potential PET-MAD searched, at 0 K with static nuclei. One-shot HSE06 is HSE06's energy and levels on r²SCAN+rVV10's orbitals, without self-consistency. The crystals' ionisation energies in HSE06, one-shot or self-consistent, against 9 from photoemission on oxides and GaN: 7% off on average (our mark is 10%), and 3 are too large in size; the changes between them are 71% off (mark 50%), and 24 of 27 go the right way. This missed our marks. A search with twice the effort, from another seed, found a lower form, by over 0.02 J/m², in 0 of 40 bare films that keep their phase. The largest gain was 0.00 J/m², or 0% of their mean surface energy. The records give the forms so found, but a film with no such start may have missed as much. One-shot gaps are wider than self-consistent ones by 10% in TiO2, 32% in CeO2, and within 5% of them in our other compounds that had both."], "members": [{"member": "at -6% biaxial strain", "note": "It keeps its phase only while its symmetry is held. Its faces have over 11 μC/cm² of uncancelled charge.", "r²SCAN+rVV10": 4.2, "one-shot HSE06": 5.43}, {"member": "at -4.5% biaxial strain", "note": "It keeps its phase only while its symmetry is held.", "r²SCAN+rVV10": 4.4, "one-shot HSE06": 5.66}, {"member": "at -3% biaxial strain", "note": "It keeps its phase only while its symmetry is held.", "r²SCAN+rVV10": 4.22, "one-shot HSE06": 5.47}, {"member": "at -1.5% biaxial strain", "note": "It keeps its phase only while its symmetry is held.", "r²SCAN+rVV10": 4.22, "one-shot HSE06": 5.47}, {"member": "at its crystal's own lattice", "note": "It keeps its phase only while its symmetry is held. Its cut leaves two unlike faces.", "r²SCAN+rVV10": 4.12, "one-shot HSE06": 5.37}, {"member": "at +1.5% biaxial strain", "note": "It keeps its phase only while its symmetry is held. Its cut leaves two unlike faces.", "r²SCAN+rVV10": 4.0, "one-shot HSE06": 5.26}, {"member": "at +3% biaxial strain", "note": "It keeps its phase only while its symmetry is held.", "r²SCAN+rVV10": 3.86, "one-shot HSE06": 5.14}, {"member": "with its lattice free", "note": "It keeps its phase only while its symmetry is held. Its cut leaves two unlike faces.", "r²SCAN+rVV10": 4.28, "one-shot HSE06": 5.53}], "agreement": {"margin": 0.05, "one-shot HSE06 against r²SCAN+rVV10": {"on_each_member's_sign": {"agree": 8, "disagree": 0}, "on_each_pair's_order": {"agree": 25, "disagree": 0, "too_close_to_tell": 3}, "mean_difference": 1.25, "mean_absolute_difference_as_percent_of_the_mean_size": 30.1, "mean_absolute_difference_in_changes_between_members_as_percent_of_their_mean_size": 7.8}}}, {"quantity": "the crystal's ionisation energy through the film's faces, as their mean, in eV", "methods_and_checks": ["Single points, in VASP unless another code is named, on r²SCAN+rVV10 structures that the learned potential PET-MAD searched, at 0 K with static nuclei. One-shot HSE06 is HSE06's energy and levels on r²SCAN+rVV10's orbitals, without self-consistency. The crystals' ionisation energies in HSE06, one-shot or self-consistent, against 9 from photoemission on oxides and GaN: 7% off on average (our mark is 10%), and 3 are too large in size; the changes between them are 71% off (mark 50%), and 24 of 27 go the right way. This missed our marks. A search with twice the effort, from another seed, found a lower form, by over 0.02 J/m², in 0 of 40 bare films that keep their phase. The largest gain was 0.00 J/m², or 0% of their mean surface energy. The records give the forms so found, but a film with no such start may have missed as much. One-shot gaps are wider than self-consistent ones by 10% in TiO2, 32% in CeO2, and within 5% of them in our other compounds that had both."], "members": [{"member": "at -6% biaxial strain", "note": "It keeps its phase only while its symmetry is held. Its faces have over 11 μC/cm² of uncancelled charge."}, {"member": "at -4.5% biaxial strain", "note": "It keeps its phase only while its symmetry is held.", "r²SCAN+rVV10": 7.63, "one-shot HSE06": 8.37}, {"member": "at -3% biaxial strain", "note": "It keeps its phase only while its symmetry is held.", "r²SCAN+rVV10": 7.57, "one-shot HSE06": 8.31}, {"member": "at -1.5% biaxial strain", "note": "It keeps its phase only while its symmetry is held.", "r²SCAN+rVV10": 7.72, "one-shot HSE06": 8.45}, {"member": "at its crystal's own lattice", "note": "It keeps its phase only while its symmetry is held. Its cut leaves two unlike faces.", "r²SCAN+rVV10": 7.61, "one-shot HSE06": 8.34}, {"member": "at +1.5% biaxial strain", "note": "It keeps its phase only while its symmetry is held. Its cut leaves two unlike faces.", "r²SCAN+rVV10": 7.47, "one-shot HSE06": 8.18}, {"member": "at +3% biaxial strain", "note": "It keeps its phase only while its symmetry is held.", "r²SCAN+rVV10": 7.33, "one-shot HSE06": 8.04}, {"member": "with its lattice free", "note": "It keeps its phase only while its symmetry is held. Its cut leaves two unlike faces.", "r²SCAN+rVV10": 7.71, "one-shot HSE06": 8.44}], "agreement": {"margin": 0.05, "one-shot HSE06 against r²SCAN+rVV10": {"on_each_member's_sign": {"agree": 7, "disagree": 0}, "on_each_pair's_order": {"agree": 18, "disagree": 0, "too_close_to_tell": 3}, "mean_difference": 0.727, "mean_absolute_difference_as_percent_of_the_mean_size": 9.6, "mean_absolute_difference_in_changes_between_members_as_percent_of_their_mean_size": 8.8}}}, {"quantity": "the mean surface stress, in N/m", "methods_and_checks": ["Single points, in VASP unless another code is named, on r²SCAN+rVV10 structures that the learned potential PET-MAD searched, at 0 K with static nuclei. One-shot HSE06 is HSE06's energy and levels on r²SCAN+rVV10's orbitals, without self-consistency. It hasn't been checked against measurements. A search with twice the effort, from another seed, found a lower form, by over 0.02 J/m², in 0 of 40 bare films that keep their phase. The largest gain was 0.00 J/m², or 0% of their mean surface energy. The records give the forms so found, but a film with no such start may have missed as much."], "members": [{"member": "at -6% biaxial strain", "note": "It keeps its phase only while its symmetry is held. Its faces have over 11 μC/cm² of uncancelled charge."}, {"member": "at -4.5% biaxial strain", "note": "It keeps its phase only while its symmetry is held.", "r²SCAN+rVV10": 4.98}, {"member": "at -3% biaxial strain", "note": "It keeps its phase only while its symmetry is held.", "r²SCAN+rVV10": 5.73}, {"member": "at -1.5% biaxial strain", "note": "It keeps its phase only while its symmetry is held.", "r²SCAN+rVV10": 5.38}, {"member": "at its crystal's own lattice", "note": "It keeps its phase only while its symmetry is held. Its cut leaves two unlike faces.", "r²SCAN+rVV10": 5.27}, {"member": "at +1.5% biaxial strain", "note": "It keeps its phase only while its symmetry is held. Its cut leaves two unlike faces.", "r²SCAN+rVV10": 5.08}, {"member": "at +3% biaxial strain", "note": "It keeps its phase only while its symmetry is held.", "r²SCAN+rVV10": 4.8}]}, {"quantity": "the vacuum's level beside the polarisation's negative face, over that beside its positive one, in eV", "methods_and_checks": ["Single points, in VASP unless another code is named, on r²SCAN+rVV10 structures that the learned potential PET-MAD searched, at 0 K with static nuclei. One-shot HSE06 is HSE06's energy and levels on r²SCAN+rVV10's orbitals, without self-consistency. It hasn't been checked against measurements. A search with twice the effort, from another seed, found a lower form, by over 0.02 J/m², in 0 of 40 bare films that keep their phase. The largest gain was 0.00 J/m², or 0% of their mean surface energy. The records give the forms so found, but a film with no such start may have missed as much."], "members": [{"member": "at -6% biaxial strain", "note": "It keeps its phase only while its symmetry is held. Its faces have over 11 μC/cm² of uncancelled charge.", "r²SCAN+rVV10": 0.18, "r²SCAN": 0.19, "PBEsol": 0.17, "LDA": 0.16}, {"member": "at -4.5% biaxial strain", "note": "It keeps its phase only while its symmetry is held.", "r²SCAN+rVV10": -0.36, "r²SCAN": -0.36, "PBEsol": -0.34, "LDA": -0.35}, {"member": "at -3% biaxial strain", "note": "It keeps its phase only while its symmetry is held.", "r²SCAN+rVV10": 0.49, "r²SCAN": 0.5, "PBEsol": 0.46, "LDA": 0.47}, {"member": "at -1.5% biaxial strain", "note": "It keeps its phase only while its symmetry is held.", "r²SCAN+rVV10": 0.07, "r²SCAN": 0.07, "PBEsol": 0.07, "LDA": 0.07}, {"member": "at +3% biaxial strain", "note": "It keeps its phase only while its symmetry is held.", "r²SCAN+rVV10": -0.09, "r²SCAN": -0.09, "PBEsol": -0.09, "LDA": -0.09}], "agreement": {"margin": 0.05, "all methods": {"on_each_member's_sign": {"agree": 5, "disagree": 0}, "on_each_pair's_order": {"agree": 10, "disagree": 0}}, "r²SCAN against r²SCAN+rVV10": {"on_each_member's_sign": {"agree": 5, "disagree": 0}, "on_each_pair's_order": {"agree": 10, "disagree": 0}, "mean_difference": 0.004, "mean_absolute_difference_as_percent_of_the_mean_size": 1.7, "mean_absolute_difference_in_changes_between_members_as_percent_of_their_mean_size": 1.5}, "PBEsol against r²SCAN+rVV10": {"on_each_member's_sign": {"agree": 5, "disagree": 0}, "on_each_pair's_order": {"agree": 10, "disagree": 0}, "mean_difference": -0.004, "mean_absolute_difference_as_percent_of_the_mean_size": 5.0, "mean_absolute_difference_in_changes_between_members_as_percent_of_their_mean_size": 5.6}, "LDA against r²SCAN+rVV10": {"on_each_member's_sign": {"agree": 5, "disagree": 0}, "on_each_pair's_order": {"agree": 10, "disagree": 0}, "mean_difference": -0.006, "mean_absolute_difference_as_percent_of_the_mean_size": 4.2, "mean_absolute_difference_in_changes_between_members_as_percent_of_their_mean_size": 4.1}}}]}